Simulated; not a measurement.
{"formula": "Zr2Pd2Cu", "space_group": "P4/mbm", "property": "relaxed structure and formation energy", "method": {"name": "r²SCAN", "program": "dft", "known_error": "On alloys and other crystals with few anions or none in our tests, it missed measured formation enthalpies by 0.05 eV per atom and volumes by 1.5% on average. Its competing phases and elements may have used any of our builds. Put on one zero, their energies agreed within 0.13 meV per atom in nine of ten, but about one magnetic run in fifty ended in another state."}, "notes": ["A learned potential took the relaxation's first steps, and DFT finished it. No distortion of lower symmetry was looked for, except any that an order of spins or orbitals brings, so the crystal may be unstable against one.", "The hull is built from a list of measured and predicted phases of these elements, in the same method. Most of those were relaxed by a learned potential and then loosely by DFT, which in a few left the potential's cell as it was.", "In our tests the cohesive energies of 22 transition metals missed by 0.4 eV per atom on average, and a compound carries its elements' errors in proportion.", "The states at the Fermi level are averaged over about 0.1 eV.", "The formation energy is relative to ω-Zr (lower in r²SCAN than its usual form), fcc Pd (ferromagnetic in r²SCAN, unlike the real metal; the moments lower that metal by about 10 meV per Pd atom) and fcc Cu.", "Our list of phases has no other structure of this formula, so none was compared."], "values": {"formation_energy_eV_per_atom": -0.435, "energy_above_hull_meV_per_atom": 143, "cohesive_energy_eV_per_atom": 5.13, "band_gap_eV": 0.0, "states_at_fermi_level_per_eV_per_atom": 0.72, "unenhanced_sommerfeld_coefficient_mJ_per_K2_per_mol_of_atoms": 1.7, "density_g_per_cm3": 8.43, "volume_Å3_per_atom": 18.08, "magnetic_order": "none", "dimensions_of_bonding": 3, "is_polar": false, "nearest_neighbours_Å": {"Zr–Pd": 2.63, "Pd–Cu": 2.84}, "neighbours": {"Zr": "6 Pd (2 at 2.63 and 4 at 2.82 Å), 4 Cu at 3.18 Å and 2 Zr at 3.43 Å", "Pd": "6 Zr (2 at 2.63 and 4 at 2.82 Å), 1 Pd at 2.69 Å and 2 Cu at 2.84 Å", "Cu": "4 Pd at 2.84 Å, 8 Zr at 3.18 Å and 2 Cu at 3.43 Å"}, "lowest_mixture_of_other_formulas": [{"formula": "ZrPd", "space_group": "Cmcm", "share_of_atoms": 0.7, "formation_energy_eV_per_atom": -0.68, "structure_is_from": "the Materials Project"}, {"formula": "ZrPdCu4", "space_group": "F-43m", "share_of_atoms": 0.3, "formation_energy_eV_per_atom": -0.342, "structure_is_from": "OQMD"}], "energy_above_that_mixture_meV_per_atom": 143}, "structure": {"cell": {"a": 7.262, "c": 3.427}, "sites": [["Zr", "4g", 0.1751, 0.6751, 0], ["Pd", "4h", 0.3691, 0.8691, 0.5], ["Cu", "2b", 0, 0, 0.5]], "relaxed_in": "r²SCAN", "before_relaxation": {"source": "a calculated one from the Alexandria database", "space_group": "P4/mbm", "cell": {"a": 7.332, "c": 3.455}, "sites": [["Zr", "4g", 0.1742, 0.6742, 0], ["Pd", "4h", 0.3689, 0.8689, 0.5], ["Cu", "2b", 0, 0, 0.5]]}}, "notes_on_the_results": {"notes": ["No lower state came from starting with parallel or opposed spins."]}, "run_times": {"relaxation_and_ground_state": ["The learned potential PET-MAD, first guess at the structure, which DFT may not use (10 atoms): 11 s on 4 vCPUs (AMD EPYC).", "r²SCAN single point, 9 runs (10 atoms): from 9 s (180 k-points, light settings) to 37 s (180 k-points, spin-polarised, light settings) on 4 vCPUs (Intel Xeon), summing to 2.9 min.", "r²SCAN single point, 3 runs (20 atoms, 96 k-points, spin-polarised, light settings): 7 to 24 s each on 16 vCPUs, summing to 39 s.", "r²SCAN relaxation (10 atoms, 216 k-points, 5 steps): 35 s on 4 vCPUs (Intel Xeon).", "r²SCAN relaxation (10 atoms, 504 k-points, 5 steps): 22 s on 16 vCPUs (Intel Xeon).", "r²SCAN single point with band energies (10 atoms, 252 k-points, bands at 148 k-points): 19 s on 16 vCPUs (Intel Xeon).", "Together these used 36 vCPU-minutes."]}}